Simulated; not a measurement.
{"material": "MoAl₅ on Ge(001)", "family": "metallic compounds on silicon and germanium", "design": {"semiconductor": "Ge", "face": "(001)", "contact": "MoAl5"}, "name": "MoAl₅ on Ge(001)", "semiconductor": "Ge", "semiconductor_face": "(001)", "contact": "MoAl5", "contact_structure": "relaxed from COD 1522874", "contact_space_group": "P6_322", "spin": "none, so any magnetic order is left out", "terminating_element": null, "segregated_element": null, "method": "Periodic cells of alternating semiconductor and contact, each with two interfaces and its own orientation of the contact, which takes the strain. The learned potential PET-MAD chose each cell's endings and arrangement. Our DFT code then relaxed all but the semiconductor's middle in r²SCAN (PAW, 480 eV). A barrier joins r²SCAN's Fermi level to the bulk's HSE06 band edges through the electrostatic potential in that middle, with spin–orbit coupling in the valence edge. It and the interface energy are means of the cell's two interfaces. The interface energy is against the bulk semiconductor and the strained contact, whose strain energy is the learned potential's, at the chemical potentials given, which are in the middle of any range that is left free, and against the pure element for any added atoms. That with no reservoir has each cell at the potentials that favour it least, of those that the two crystals allow. A relaxation has settled once its forces are under 0.12 eV/Å and the next step promises under 0.03 eV, or once they are under 0.35 eV/Å and two steps have gained under 0.03 eV.", "check_against_measurements": {"summary": "This method failed its comparison with measurements on such contacts. Against published barriers of 12 compound contacts on Si and Ge, half of them sputtered nitrides and most with one reading, it was 0.30 eV off (root mean square). The difference between two contacts was 0.36 eV off, which is worse than the 0.26 eV of predicting none, and had the right sign in only 7 of 18 pairs that differ by 0.2 eV or more. Three of the nitrides, including the worst miss, had an amorphous layer at the interface, which the calculation lacks, but it fails without them too. SiGe and interface energies are unchecked. So these values are this method's, and aren't known to be a real contact's.", "properties": {}}, "known_limit": "In the comparison with measurements, six of the seven contacts on Ge whose electron barriers were calculated under 0.35 eV measure 0.49 to 0.60 eV. So a low calculated electron barrier on Ge, or a high one for holes, is probably not a real contact's.", "notes": ["with one cell, the barrier is that of the arrangement found, and another search could give a different one", "every interface is clean and at 0 K; the search lets the outer 3 to 4 Å of each crystal mix, which for a reactive metal can take up most or all of the contact, as that may be only 11 Å thick", "the search is short and can miss the lowest arrangement, and the barriers have no image lowering or band bending", "the k-mesh is shifted to leave out the zone's centre, so states at a band's very edge aren't sampled; a negative barrier means that the Fermi level lies in the band, and its size is rough", "VASP supplied the band edges' small steps from the k-mesh to the true extrema, and the spin–orbit shift"], "electron_barrier_eV": 0.46, "hole_barrier_eV": 0.19, "hse06_band_gap_eV": 0.65, "interface_energy_J_per_m2": 1.15, "interface_energy_with_no_reservoir_J_per_m2": 1.35, "values_are": "means over the cells", "cells_without_a_result": 0, "barrier_standard_error_eV": 0.14, "barrier_standard_error_is": "from the 0.14 eV by which such a contact's cells usually scatter", "chemical_potentials_against_the_elements_eV": {"Ge": 0.0, "Mo": -0.8, "Al": -0.16}, "cells": [{"contact_face": "(0001)", "contact_strains_percent": [-1.2, -4.9], "area_angstrom2": 96.6, "formula": "Al115Ge96Mo20", "electron_barrier_eV": 0.46, "hole_barrier_eV": 0.19, "interface_energy_J_per_m2": 1.15, "k_mesh": [4, 2, 1], "largest_force_eV_per_angstrom": 0.038, "relaxation_settled": true, "thickest_mixed_layer_angstrom": 0.0, "contact_atoms": 135, "contact_atoms_over_3.6_angstrom_from_the_semiconductors": 105, "structure_from_the_learned_potential": {"lattice_angstrom": [[-8.027, 0.0, 0.0], [-4.013, -12.04, 0.0], [1.282, 1.199, 43.744]], "species": ["Mo", "Mo", "Al", "Mo", "Al", "Mo", "Al", "Al", "Al", "Mo", "Al", "Al", "Al", "Al", "Al", "Al", "Al", "Al", "Al", "Al", "Al", "Al", "Al", "Al", "Al", "Al", "Al", "Al", "Al", "Al", "Ge", "Ge", "Ge", "Ge", "Ge", "Ge", "Ge", "Ge", "Ge", "Ge", "Ge", "Ge", "Ge", "Ge", "Ge", "Ge", "Ge", "Ge", "Ge", "Ge", "Ge", "Ge", "Ge", "Ge", "Ge", "Ge", "Ge", "Ge", "Ge", "Ge", "Ge", "Ge", "Ge", "Ge", "Ge", "Ge", "Ge", "Ge", "Ge", "Ge", "Ge", "Ge", "Ge", "Ge", "Ge", "Ge", "Ge", "Ge", "Ge", "Ge", "Ge", "Ge", "Ge", "Ge", "Ge", "Ge", "Ge", "Ge", "Ge", "Ge", "Ge", "Ge", "Ge", "Ge", "Ge", "Ge", "Ge", "Ge", "Ge", "Ge", "Ge", "Ge", "Ge", "Ge", "Ge", "Ge", "Ge", "Ge", "Ge", "Ge", "Ge", "Ge", "Ge", "Ge", "Ge", "Ge", "Ge", "Ge", "Ge", "Ge", "Ge", "Ge", "Ge", "Ge", "Ge", "Ge", "Al", "Al", "Al", "Al", "Al", "Al", "Al", "Al", "Al", "Al", "Al", "Al", "Al", "Al", "Al", "Al", "Al", "Al", "Al", "Al", "Al", "Mo", "Al", "Al", "Mo", "Al", "Al", "Mo", "Mo", "Mo", "Al", "Al", "Al", "Al", "Al", "Al", "Al", "Al", "Al", "Al", "Al", "Al", "Al", "Al", "Al", "Al", "Al", "Al", "Al", "Al", "Al", "Al", "Al", "Al", "Al", "Mo", "Mo", "Mo", "Mo", "Mo", "Al", "Al", "Al", "Al", "Al", "Al", "Al", "Al", "Al", "Al", "Al", "Al", "Al", "Al", "Al", "Al", "Al", "Al", "Al", "Al", "Al", "Al", "Al", "Al", "Al", "Mo", "Mo", "Mo", "Mo", "Mo", "Al", "Al", "Al", "Al", "Al", "Al", "Al", "Al", "Al", "Al", "Al", "Al", "Al", "Al", "Al"], "cartesian_positions_angstrom": [[-3.986, -10.466, -15.925], [-3.985, -0.815, -15.924], [-6.659, -0.848, -15.92], [-3.986, -5.642, -15.893], [-6.654, -10.448, -15.903], [-7.999, -3.233, -15.884], [-2.655, -3.235, -15.885], [-2.655, -8.049, -15.875], [-1.308, -0.849, -15.884], [-8.0, -8.055, -15.859], [-9.341, -10.446, -15.864], [-5.316, -3.234, -15.844], [-5.316, -8.051, -15.837], [-6.661, -5.646, -15.814], [-9.334, -5.644, -15.785], [-5.341, -0.034, -13.716], [-3.985, -12.024, -13.708], [-2.634, -0.032, -13.715], [-7.996, -9.628, -13.612], [-3.986, -2.388, -13.598], [-5.311, -9.685, -13.609], [-5.3, -4.826, -13.596], [-10.691, -9.688, -13.605], [-2.678, -4.825, -13.595], [-1.311, -2.4, -13.601], [-6.666, -2.4, -13.591], [-6.663, -7.275, -13.577], [-9.339, -7.276, -13.586], [-7.997, -4.694, -13.548], [-3.987, -7.287, -13.542], [-8.024, -6.175, -11.53], [-4.001, -5.854, -11.493], [-3.999, -10.718, -11.368], [-8.021, -1.427, -11.359], [-4.005, -1.19, -11.34], [-8.021, -10.649, -11.29], [-6.008, -6.015, -10.062], [-2.003, -6.01, -10.053], [-5.994, -1.88, -9.965], [-2.017, -1.879, -9.961], [-5.994, -10.147, -9.944], [-10.042, -10.144, -9.938], [-6.023, -3.984, -8.628], [-10.056, -8.038, -8.616], [-5.987, -8.04, -8.62], [-1.996, -3.98, -8.622], [-1.978, 0.001, -8.396], [-6.038, -0.001, -8.397], [-8.022, -8.036, -7.182], [-4.012, -4.004, -7.171], [-8.022, -3.993, -7.16], [-4.011, -8.03, -7.138], [-8.023, -12.037, -7.038], [0.005, 0.0, -7.0], [-8.025, -6.02, -5.725], [-8.026, -2.032, -5.661], [-4.013, -6.01, -5.712], [-4.013, -2.027, -5.677], [-8.025, -10.006, -5.679], [-4.012, -10.006, -5.66], [-6.02, -10.033, -4.257], [-6.02, -6.02, -4.257], [-10.033, -10.033, -4.257], [-2.007, -6.02, -4.257], [-2.007, -2.007, -4.257], [-6.02, -2.007, -4.257], [-6.02, -8.027, -2.838], [-6.02, -4.013, -2.838], [-10.033, -8.027, -2.838], [-2.007, -4.013, -2.838], [-2.007, 0.0, -2.838], [-6.02, 0.0, -2.838], [-4.013, -12.04, -1.419], [-4.013, -8.027, -1.419], [-8.027, -12.04, -1.419], [-8.027, -8.027, -1.419], [-8.027, -4.013, -1.419], [-4.013, -4.013, -1.419], [-4.013, -10.033, 0.0], [-4.013, -6.02, 0.0], [-8.027, -10.033, 0.0], [-8.027, -6.02, 0.0], [-8.027, -2.007, 0.0], [-4.013, -2.007, 0.0], [-6.02, -2.007, 1.419], [-10.033, -10.033, 1.419], [-2.007, -2.007, 1.419], [-6.02, -10.033, 1.419], [-6.02, -6.02, 1.419], [-2.007, -6.02, 1.419], [-6.02, 0.0, 2.838], [-10.033, -8.027, 2.838], [-2.007, 0.0, 2.838], [-6.02, -8.027, 2.838], [-6.02, -4.013, 2.838], [-2.007, -4.013, 2.838], [-4.013, -4.013, 4.257], [-8.027, -12.04, 4.257], [-8.027, -4.013, 4.257], [-4.013, -12.04, 4.257], [-4.013, -8.027, 4.257], [-8.027, -8.027, 4.257], [-4.017, -2.017, 5.734], [-8.03, -10.022, 5.719], [-8.029, -2.014, 5.707], [-4.013, -10.03, 5.727], [-4.017, -6.021, 5.636], [-8.032, -6.022, 5.611], [-6.045, -6.028, 6.991], [-10.019, -6.031, 6.995], [-1.989, -2.023, 7.179], [-6.046, -2.026, 7.181], [-6.028, -10.018, 7.181], [-10.029, -10.026, 7.188], [-2.002, -4.124, 8.519], [-6.046, -4.127, 8.52], [-6.008, -7.922, 8.534], [-10.058, -7.927, 8.538], [-2.006, -0.001, 8.619], [-6.027, -0.011, 8.631], [-4.023, -4.643, 9.868], [-4.023, -7.231, 9.912], [-8.033, -7.463, 9.932], [-8.041, -4.712, 9.941], [-4.025, -11.9, 10.059], [-4.011, -0.159, 10.095], [-8.058, -1.28, 12.117], [-8.06, -10.724, 12.117], [-2.71, -1.272, 12.151], [-5.38, -1.263, 12.15], [-10.759, -10.859, 12.156], [-9.395, -8.43, 12.167], [-6.726, -8.43, 12.167], [-5.352, -10.859, 12.164], [-6.734, -3.681, 12.173], [-1.353, -3.679, 12.182], [-4.048, -8.421, 12.173], [-4.048, -3.614, 12.185], [-2.697, -6.068, 12.279], [-8.063, -6.016, 12.284], [-5.398, -6.062, 12.288], [-6.723, -11.677, 14.353], [-9.399, -11.674, 14.378], [-6.728, -2.042, 14.407], [-10.742, -9.265, 14.413], [-2.704, -4.439, 14.435], [-6.722, -6.88, 14.453], [-4.047, -2.045, 14.434], [-1.364, -2.037, 14.444], [-5.378, -9.264, 14.45], [-8.06, -9.264, 14.455], [-5.392, -4.437, 14.47], [-9.402, -6.877, 14.489], [-4.046, -11.67, 14.468], [-4.048, -6.845, 14.498], [-8.061, -4.455, 14.5], [-6.717, -10.097, 16.672], [-2.71, -7.688, 16.701], [-6.717, -5.281, 16.703], [-2.701, -2.86, 16.685], [-6.71, -0.462, 16.67], [-9.404, -10.087, 16.674], [-5.387, -7.673, 16.707], [-9.405, -5.264, 16.71], [-5.387, -2.852, 16.689], [-1.374, -0.446, 16.68], [-4.047, -10.089, 16.697], [-8.066, -7.687, 16.711], [-4.048, -5.264, 16.711], [-8.058, -2.861, 16.701], [-4.046, -0.448, 16.659], [-9.392, -11.674, 18.905], [-5.383, -9.267, 18.922], [-9.395, -6.854, 18.931], [-5.382, -4.442, 18.928], [-1.367, -2.037, 18.922], [-8.055, -9.268, 18.924], [-4.043, -6.85, 18.935], [-8.055, -4.443, 18.936], [-4.042, -2.032, 18.921], [-4.039, -11.674, 18.921], [-10.735, -9.266, 18.923], [-6.723, -6.859, 18.932], [-2.709, -4.446, 18.932], [-6.722, -2.041, 18.926], [-6.721, -11.675, 18.913], [-8.058, -10.846, 21.142], [-4.045, -8.436, 21.149], [-8.058, -6.028, 21.158], [-4.045, -3.62, 21.156], [-8.056, -1.214, 21.15], [-9.393, -8.451, 21.156], [-5.381, -6.041, 21.163], [-1.367, -3.634, 21.164], [-5.381, -1.227, 21.155], [-5.38, -10.859, 21.151], [-10.734, -10.848, 21.155], [-6.721, -8.437, 21.164], [-2.708, -6.029, 21.168], [-6.719, -3.625, 21.171], [-2.706, -1.216, 21.161], [-9.395, -11.668, 23.38], [-5.382, -9.257, 23.385], [-9.397, -6.851, 23.393], [-5.384, -4.446, 23.407], [-1.368, -2.041, 23.39], [-10.733, -9.26, 23.378], [-6.72, -6.848, 23.393], [-2.709, -4.449, 23.392], [-6.72, -2.043, 23.387], [-6.719, -11.667, 23.376], [-8.055, -9.261, 23.387], [-4.043, -6.855, 23.394], [-8.057, -4.45, 23.406], [-4.043, -2.041, 23.392], [-4.042, -11.674, 23.384], [-6.717, -10.082, 25.604], [-2.706, -7.679, 25.616], [-6.718, -5.266, 25.655], [-2.704, -2.866, 25.617], [-6.712, -0.464, 25.602], [-9.389, -10.077, 25.607], [-5.381, -7.666, 25.627], [-9.394, -5.26, 25.636], [-5.378, -2.86, 25.641], [-1.367, -0.446, 25.607], [-4.047, -10.092, 25.614], [-8.063, -7.671, 25.632], [-4.053, -5.272, 25.646], [-8.06, -2.868, 25.642], [-4.041, -0.459, 25.614]]}, "structure_relaxed_in_r2scan": {"lattice_angstrom": [[-8.027, 0.0, 0.0], [-4.013, -12.04, 0.0], [1.29, 1.222, 43.785]], "species": ["Mo", "Mo", "Al", "Mo", "Al", "Mo", "Al", "Al", "Al", "Mo", "Al", "Al", "Al", "Al", "Al", "Al", "Al", "Al", "Al", "Al", "Al", "Al", "Al", "Al", "Al", "Al", "Al", "Al", "Al", "Al", "Ge", "Ge", "Ge", "Ge", "Ge", "Ge", "Ge", "Ge", "Ge", "Ge", "Ge", "Ge", "Ge", "Ge", "Ge", "Ge", "Ge", "Ge", "Ge", "Ge", "Ge", "Ge", "Ge", "Ge", "Ge", "Ge", "Ge", "Ge", "Ge", "Ge", "Ge", "Ge", "Ge", "Ge", "Ge", "Ge", "Ge", "Ge", "Ge", "Ge", "Ge", "Ge", "Ge", "Ge", "Ge", "Ge", "Ge", "Ge", "Ge", "Ge", "Ge", "Ge", "Ge", "Ge", "Ge", "Ge", "Ge", "Ge", "Ge", "Ge", "Ge", "Ge", "Ge", "Ge", "Ge", "Ge", "Ge", "Ge", "Ge", "Ge", "Ge", "Ge", "Ge", "Ge", "Ge", "Ge", "Ge", "Ge", "Ge", "Ge", "Ge", "Ge", "Ge", "Ge", "Ge", "Ge", "Ge", "Ge", "Ge", "Ge", "Ge", "Ge", "Ge", "Ge", "Ge", "Ge", "Al", "Al", "Al", "Al", "Al", "Al", "Al", "Al", "Al", "Al", "Al", "Al", "Al", "Al", "Al", "Al", "Al", "Al", "Al", "Al", "Al", "Mo", "Al", "Al", "Mo", "Al", "Al", "Mo", "Mo", "Mo", "Al", "Al", "Al", "Al", "Al", "Al", "Al", "Al", "Al", "Al", "Al", "Al", "Al", "Al", "Al", "Al", "Al", "Al", "Al", "Al", "Al", "Al", "Al", "Al", "Al", "Mo", "Mo", "Mo", "Mo", "Mo", "Al", "Al", "Al", "Al", "Al", "Al", "Al", "Al", "Al", "Al", "Al", "Al", "Al", "Al", "Al", "Al", "Al", "Al", "Al", "Al", "Al", "Al", "Al", "Al", "Al", "Mo", "Mo", "Mo", "Mo", "Mo", "Al", "Al", "Al", "Al", "Al", "Al", "Al", "Al", "Al", "Al", "Al", "Al", "Al", "Al", "Al"], "cartesian_positions_angstrom": [[-3.991, -10.495, -15.97], [-3.988, -0.859, -15.955], [-6.66, -0.876, -15.953], [-3.988, -5.682, -15.89], [-6.659, -10.489, -15.933], [-7.999, -3.256, -15.901], [-2.654, -3.273, -15.91], [-2.653, -8.083, -15.912], [-1.317, -0.874, -15.914], [-8.003, -8.099, -15.897], [-9.343, -10.491, -15.894], [-5.323, -3.271, -15.871], [-5.33, -8.086, -15.872], [-6.662, -5.684, -15.828], [-9.338, -5.679, -15.799], [-5.354, -0.059, -13.72], [-3.998, -12.056, -13.704], [-2.644, -0.059, -13.714], [-8.007, -9.665, -13.571], [-3.997, -2.391, -13.601], [-5.321, -9.719, -13.645], [-5.306, -4.853, -13.572], [-10.706, -9.726, -13.651], [-2.687, -4.859, -13.574], [-1.32, -2.448, -13.601], [-6.672, -2.452, -13.602], [-6.678, -7.31, -13.562], [-9.339, -7.3, -13.57], [-8.011, -4.747, -13.532], [-3.997, -7.305, -13.547], [-8.015, -6.088, -11.446], [-3.992, -5.908, -11.461], [-4.0, -10.722, -11.341], [-8.019, -1.428, -11.323], [-4.005, -1.17, -11.308], [-8.014, -10.59, -11.206], [-5.99, -6.009, -10.024], [-2.005, -6.006, -10.017], [-5.995, -1.883, -9.949], [-2.014, -1.875, -9.945], [-5.977, -10.137, -9.911], [-10.052, -10.136, -9.912], [-6.014, -3.986, -8.606], [-10.053, -8.031, -8.599], [-5.978, -8.031, -8.601], [-2.0, -3.981, -8.605], [-1.982, 0.003, -8.384], [-6.033, -0.001, -8.39], [-8.017, -8.035, -7.177], [-4.008, -3.996, -7.154], [-8.021, -3.98, -7.154], [-4.004, -8.025, -7.124], [-8.023, -12.036, -7.027], [0.007, 0.001, -6.992], [-8.025, -6.016, -5.725], [-8.025, -2.029, -5.656], [-4.012, -6.007, -5.704], [-4.012, -2.025, -5.671], [-8.025, -10.003, -5.677], [-4.012, -10.003, -5.658], [-6.02, -10.033, -4.257], [-6.02, -6.02, -4.257], [-10.033, -10.033, -4.257], [-2.007, -6.02, -4.257], [-2.007, -2.007, -4.257], [-6.02, -2.007, -4.257], [-6.02, -8.027, -2.838], [-6.02, -4.013, -2.838], [-10.033, -8.027, -2.838], [-2.007, -4.013, -2.838], [-2.007, 0.0, -2.838], [-6.02, 0.0, -2.838], [-4.013, -12.04, -1.419], [-4.013, -8.027, -1.419], [-8.027, -12.04, -1.419], [-8.027, -8.027, -1.419], [-8.027, -4.013, -1.419], [-4.013, -4.013, -1.419], [-4.013, -10.033, 0.0], [-4.013, -6.02, 0.0], [-8.027, -10.033, 0.0], [-8.027, -6.02, 0.0], [-8.027, -2.007, 0.0], [-4.013, -2.007, 0.0], [-6.02, -2.007, 1.419], [-10.033, -10.033, 1.419], [-2.007, -2.007, 1.419], [-6.02, -10.033, 1.419], [-6.02, -6.02, 1.419], [-2.007, -6.02, 1.419], [-6.02, 0.0, 2.838], [-10.033, -8.027, 2.838], [-2.007, 0.0, 2.838], [-6.02, -8.027, 2.838], [-6.02, -4.013, 2.838], [-2.007, -4.013, 2.838], [-4.013, -4.013, 4.257], [-8.027, -12.04, 4.257], [-8.027, -4.013, 4.257], [-4.013, -12.04, 4.257], [-4.013, -8.027, 4.257], [-8.027, -8.027, 4.257], [-4.022, -2.018, 5.727], [-8.037, -10.01, 5.713], [-8.034, -2.014, 5.693], [-4.025, -10.022, 5.712], [-4.023, -6.02, 5.624], [-8.034, -6.022, 5.602], [-6.046, -6.018, 6.984], [-10.028, -6.02, 6.98], [-1.992, -2.008, 7.159], [-6.055, -2.007, 7.163], [-6.033, -10.01, 7.167], [-10.046, -10.011, 7.164], [-1.995, -4.107, 8.485], [-6.065, -4.105, 8.491], [-6.019, -7.91, 8.525], [-10.063, -7.912, 8.518], [-2.018, 0.008, 8.583], [-6.058, 0.014, 8.588], [-4.028, -4.575, 9.784], [-4.025, -7.198, 9.877], [-8.046, -7.449, 9.894], [-8.047, -4.69, 9.911], [-4.044, -11.922, 10.024], [-4.036, -0.064, 10.011], [-8.054, -1.268, 12.118], [-8.049, -10.754, 12.093], [-2.71, -1.271, 12.128], [-5.369, -1.275, 12.129], [-10.758, -10.86, 12.132], [-9.386, -8.459, 12.161], [-6.716, -8.454, 12.168], [-5.348, -10.865, 12.134], [-6.732, -3.681, 12.214], [-1.344, -3.692, 12.204], [-4.039, -8.4, 12.17], [-4.04, -3.629, 12.138], [-2.684, -6.068, 12.27], [-8.054, -6.02, 12.269], [-5.395, -6.06, 12.279], [-6.716, -11.69, 14.357], [-9.39, -11.687, 14.391], [-6.711, -2.052, 14.433], [-10.728, -9.281, 14.433], [-2.695, -4.458, 14.45], [-6.71, -6.885, 14.475], [-4.037, -2.063, 14.46], [-1.363, -2.047, 14.476], [-5.371, -9.276, 14.474], [-8.053, -9.264, 14.462], [-5.379, -4.453, 14.496], [-9.393, -6.879, 14.515], [-4.037, -11.687, 14.454], [-4.038, -6.864, 14.515], [-8.047, -4.462, 14.531], [-6.719, -10.125, 16.673], [-2.706, -7.719, 16.707], [-6.711, -5.31, 16.714], [-2.697, -2.892, 16.688], [-6.708, -0.486, 16.669], [-9.391, -10.103, 16.678], [-5.373, -7.685, 16.717], [-9.39, -5.279, 16.722], [-5.377, -2.867, 16.698], [-1.362, -0.458, 16.683], [-4.025, -10.122, 16.704], [-8.043, -7.716, 16.726], [-4.027, -5.291, 16.726], [-8.033, -2.889, 16.719], [-4.033, -0.477, 16.671], [-9.381, -11.688, 18.916], [-5.372, -9.284, 18.936], [-9.382, -6.868, 18.944], [-5.368, -4.457, 18.942], [-1.355, -2.053, 18.934], [-8.047, -9.283, 18.93], [-4.033, -6.865, 18.944], [-8.043, -4.458, 18.948], [-4.034, -2.049, 18.93], [-4.028, -11.69, 18.922], [-10.724, -9.276, 18.94], [-6.708, -6.873, 18.952], [-2.693, -4.455, 18.949], [-6.708, -2.052, 18.942], [-6.706, -11.689, 18.926], [-8.048, -10.847, 21.153], [-4.038, -8.438, 21.162], [-8.049, -6.029, 21.172], [-4.035, -3.621, 21.173], [-8.048, -1.216, 21.16], [-9.389, -8.456, 21.17], [-5.375, -6.046, 21.18], [-1.361, -3.642, 21.18], [-5.375, -1.232, 21.169], [-5.375, -10.867, 21.163], [-10.728, -10.848, 21.17], [-6.717, -8.435, 21.18], [-2.702, -6.026, 21.186], [-6.714, -3.622, 21.19], [-2.701, -1.214, 21.176], [-9.397, -11.682, 23.402], [-5.386, -9.273, 23.405], [-9.398, -6.866, 23.414], [-5.384, -4.461, 23.43], [-1.369, -2.056, 23.408], [-10.736, -9.273, 23.4], [-6.72, -6.861, 23.417], [-2.711, -4.46, 23.421], [-6.719, -2.054, 23.413], [-6.721, -11.679, 23.397], [-8.061, -9.271, 23.395], [-4.045, -6.868, 23.406], [-8.06, -4.46, 23.42], [-4.043, -2.05, 23.404], [-4.045, -11.689, 23.391], [-6.728, -10.105, 25.621], [-2.719, -7.704, 25.627], [-6.721, -5.29, 25.677], [-2.715, -2.895, 25.642], [-6.722, -0.486, 25.621], [-9.388, -10.092, 25.626], [-5.377, -7.681, 25.65], [-9.39, -5.271, 25.664], [-5.374, -2.876, 25.67], [-1.367, -0.46, 25.629], [-4.042, -10.123, 25.631], [-8.055, -7.707, 25.66], [-4.044, -5.302, 25.678], [-8.046, -2.897, 25.673], [-4.035, -0.494, 25.639]]}}], "notes_on_the_results": {"notes": ["the search could add or remove atoms at the chemical potentials given, as if from a reservoir, and the interface energy includes what that gained; had the two crystals been their only source, with pure elements left over, the same cells would give 1.35 J/m², or less if those elements reacted in turn"]}, "run_times": ["structure search with the learned potential PET-MAD (231 atoms): 1,781 s on 16 vCPUs (AMD EPYC).", "r²SCAN relaxation in our DFT code (231 atoms): 419 s on 16 vCPUs (AMD EPYC).", "r²SCAN single point in our DFT code (231 atoms): 368 s on 60 vCPUs (AMD EPYC)."]}